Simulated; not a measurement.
{"formula": "NaLi2Sb3S6", "space_group": "C2/m", "property": "relaxed structure and formation energy", "method": {"name": "r²SCAN", "program": "dft", "known_error": "On compounds other than oxides and halides in our tests, it missed measured formation enthalpies by 0.06 eV per atom and volumes by 1.6% on average. Its competing phases and elements may have used any of our builds. Put on one zero, their energies agreed within 0.13 meV per atom in nine of ten, but about one magnetic run in fifty ended in another state."}, "notes": ["A learned potential took the relaxation's first steps, and DFT finished it. No distortion of lower symmetry was looked for, except any that an order of spins or orbitals brings, so the crystal may be unstable against one.", "The values with spin–orbit coupling rest on a further run, with no atom moved. All the others leave it out.", "The hull is built from a list of measured and predicted phases of these elements, in the same method. Most of those were relaxed by a learned potential and then loosely by DFT, which in a few left the potential's cell as it was.", "A label such as Sb1 counts that element's sites, in the structure's order.", "The formation energy is relative to bcc Na, bcc Li, rhombohedral Sb and orthorhombic S₈.", "Our list of phases has no other structure of this formula, so none was compared."], "caution": "Some of these results are doubtful; see the notes after them.", "values": {"formation_energy_eV_per_atom": -0.734, "energy_above_hull_meV_per_atom": 60, "cohesive_energy_eV_per_atom": 3.2, "band_gap_eV": 1.15, "gap_is_direct": false, "least_direct_gap_eV": 1.29, "density_g_per_cm3": 3.8, "volume_Å3_per_atom": 21.63, "magnetic_order": "none", "formation_energy_with_spin_orbit_eV_per_atom": -0.726, "band_gap_with_spin_orbit_eV": 1.09, "least_direct_gap_with_spin_orbit_eV": 1.23, "dimensions_of_bonding": 3, "is_polar": false, "nearest_neighbours_Å": {"Li–S": 2.51, "Sb–S": 2.52, "Na–S": 2.86}, "neighbours": {"Na": "6 S (4 at 2.86 and 2 at 2.99 Å) [NaS₆ octahedron, angles 83 to 97°]", "Li": "6 S at 2.51 to 3.00 Å [LiS₆ octahedron, uneven bonds, angles 82 to 98°]", "Sb1": "6 S (4 at 2.73 and 2 at 2.84 Å) [SbS₆ octahedron]", "Sb2": "6 S at 2.52 to 3.08 Å", "S1": "3 Sb (2 at 2.67 and 1 at 2.84 Å) and 3 Li (1 at 2.81 and 2 at 3.00 Å)", "S2": "3 Sb (1 at 2.52 and 2 at 2.94 Å), 2 Li at 2.59 Å and 1 Na at 2.99 Å", "S3": "1 Li at 2.51 Å, 3 Sb (2 at 2.73 and 1 at 3.08 Å) and 2 Na at 2.86 Å"}, "shortest_distances_of_other_pairs_Å": {"Li–Sb": 3.79, "Na–Li": 3.85, "Na–Na": 3.91, "Li–Li": 3.91, "Sb–Sb": 3.91, "Na–Sb": 3.97}, "lowest_mixture_of_other_formulas": [{"formula": "LiSbS2", "space_group": "Pnma", "share_of_atoms": 0.667, "formation_energy_eV_per_atom": -0.787, "structure_is_from": "our own calculations"}, {"formula": "NaSbS2", "space_group": "C2/c", "share_of_atoms": 0.333, "formation_energy_eV_per_atom": -0.808, "structure_is_from": "the Materials Project"}], "energy_above_that_mixture_meV_per_atom": 60}, "structure": {"cell": {"a": 17.074, "b": 3.912, "c": 7.943, "beta": 101.86}, "sites": [["Na", "2a", 0, 0, 0], ["Li", "4i", 0.3372, 0, 0.6893], ["Sb", "2c", 0, 0, 0.5], ["Sb", "4i", 0.3288, 0, 0.1718], ["S", "4i", 0.1695, 0, 0.599], ["S", "4i", 0.1783, 0, 0.1065], ["S", "4i", 0.4873, 0, 0.7334]], "relaxed_in": "r²SCAN", "before_relaxation": {"source": "a calculated one from the Alexandria database", "space_group": "C2/m", "cell": {"a": 17.084, "b": 3.933, "c": 7.971, "beta": 102.5}, "sites": [["Na", "2a", 0, 0, 0], ["Li", "4i", 0.3363, 0, 0.6859], ["Sb", "2c", 0, 0, 0.5], ["Sb", "4i", 0.3303, 0, 0.1703], ["S", "4i", 0.1696, 0, 0.5966], ["S", "4i", 0.1757, 0, 0.1005], ["S", "4i", 0.4901, 0, 0.7348]]}}, "notes_on_the_results": {"notes": ["Through its 6 S, Na shares edges with 2 Na, 4 Li and 6 Sb, and corners with 6 Sb. Through its 6 S, Li shares edges with 2 Na, 4 Li and 6 Sb, and corners with 6 Sb. Through its 6 S, Sb1 shares edges with 2 Na, 4 Li and 6 Sb, and corners with 4 Na and 2 Li. Through its 6 S, Sb2 shares edges with 2 Na, 4 Li and 6 Sb, and corners with 1 Na and 5 Li.", "No moments survive from a start with parallel spins.", "The band gap is indirect, from a point near k = (1.04, 0.16, −0.32) to the zone-boundary point k = (1, 0, −0.5). At their nearest, the two edges' k-points lie 0.29 Å⁻¹ apart. The least direct gap lies at the zone-boundary point k = (1, 0, −0.5). Here k is in the reciprocal axes of the conventional cell.", "Without spin–orbit coupling, a narrow gap in r²SCAN of a compound of Sb, Te, Hg or Tl can be too wide as well as too narrow."]}, "run_times": {"relaxation_and_ground_state": ["The learned potential PET-MAD, first guess at the structure, which DFT may not use (12 atoms): 11 s on 4 vCPUs (AMD EPYC).", "r²SCAN single point, 3 runs (12 atoms): from 7 s (25 k-points) to 28 s (160 k-points) on 4 vCPUs (Intel Xeon), summing to 47 s.", "r²SCAN relaxation (12 atoms, 36 k-points, 8 steps): 19 s on 4 vCPUs (Intel Xeon).", "r²SCAN single point with band energies (12 atoms, 36 k-points, bands at 89 k-points): 9 s on 16 vCPUs (Intel Xeon).", "r²SCAN single point with band energies, 2 runs (12 atoms, 36 k-points): 12 s (bands at 15 k-points) and 21 s (bands at 38 k-points) on 4 vCPUs (Intel Xeon).", "r²SCAN+SOC single point with band energies (12 atoms, 25 k-points, bands at 11 k-points): 14 s on 16 vCPUs (Intel Xeon).", "Together these used 13 vCPU-minutes."]}}